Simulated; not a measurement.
{"formula": "Hf3Fe2Au", "space_group": "P4/mmm", "property": "magnetic ordering temperature, exchange couplings and magnons", "method": {"name": "r²SCAN linear response, with a classical Monte Carlo", "program": "The DFT code and UppASD 6.0.2"}, "notes": ["The spins are turned slightly, with all the electrons free to relax, and the energy is mapped on E = −Σ J e·e over pairs of unit vectors, so a positive J favours parallel spins.", "The Curie–Weiss temperature is much rougher than an ordering temperature, and can have the wrong sign where couplings compete.", "A coupling's neighbours are the number of such pairs that an atom of its first site has, on average.", "An element's sites are numbered as they come in the structure.", "The values leave out spin–orbit coupling.", "The remaining notes are on the crystal's structure and ground state.", "r²SCAN puts the magnetic metals Cr, Fe and Co too low in energy beside many of their compounds, so one that has been made can seem unstable, most of all where that element is among its competing phases.", "r²SCAN can give a metal moments that are too large, or that the real one lacks, and can choose the wrong order."], "caution": "Some of these results are doubtful; see the notes after them.", "values": {"neel_temperature_K": 583, "mean_field_temperature_K": 740, "curie_weiss_temperature_K": 596, "model_keeps_the_order": true, "magnon_bandwidth_meV": 398, "fastest_magnon_speed_km_per_s": 36, "mean_spins_by_hirshfeld_partitioning_μB": {"Fe": 1.42}, "chief_couplings": [{"pair": "Fe–Fe", "distance_Å": 3.2, "neighbours": 4, "spins": "parallel", "J_meV": 25.8}, {"pair": "Fe–Fe", "distance_Å": 3.25, "neighbours": 1, "spins": "parallel", "J_meV": 32.1}, {"pair": "Fe–Fe", "distance_Å": 4.52, "neighbours": 4, "spins": "parallel", "J_meV": 1.3}, {"pair": "Fe–Fe", "distance_Å": 4.56, "neighbours": 4, "spins": "parallel", "J_meV": 1.5}, {"pair": "Fe–Fe", "distance_Å": 5.57, "neighbours": 4, "spins": "parallel", "J_meV": -3.8}, {"pair": "Fe–Fe", "distance_Å": 6.39, "neighbours": 4, "spins": "parallel", "J_meV": 8.9}, {"pair": "Fe–Fe", "distance_Å": 6.77, "neighbours": 1, "spins": "opposed", "J_meV": -9.1}, {"pair": "Fe–Fe", "distance_Å": 10.01, "neighbours": 2, "spins": "opposed", "J_meV": -3.3}]}, "structure": {"cell": {"a": 3.197, "c": 10.014}, "sites": [["Hf", "1a", 0, 0, 0], ["Hf", "2g", 0, 0, 0.3098], ["Fe", "2h", 0.5, 0.5, 0.1622], ["Au", "1d", 0.5, 0.5, 0.5]], "relaxed_in": "r²SCAN", "starting_structure": "a calculated one from the Alexandria database"}, "ground_state": {"method": "r²SCAN", "program": "dft", "energy_above_hull_meV_per_atom": 91, "magnetic_order": "antiferromagnetic"}, "notes_on_the_results": {"notes": ["In this calculation it is a metal. The moments on Hf1 (0.63 μB) and Hf2 (0.40 μB) count as induced, and not as spins. Induced moments are by Hirshfeld's partitioning. The spins of Fe are given the atoms' own moments, by Hirshfeld's partitioning, since the DFT code's figure for the moment that turns with each is much smaller, or of the other sign. The magnons depend on that choice, and are rough.", "All of one atom's couplings add up to: Fe +191 meV. In such a sum each counts as positive where it favours this order. The model fades them out between 12 and 24 Å, and each sum is of the faded ones, though the chief couplings are given whole. In the model, parallel spins lie 19 meV per spin above this order, with the structure held.", "In the model this order is stable against every small turn, so no spiral, canting or other order lies lower.", "The magnons are from linear spin-wave theory without anisotropy. The higher magnons would be broadened by the electrons' spin flips.", "The response is on a k-mesh of 726 points, with a smearing of 0.1 eV.", "A metal's distant couplings converge slowly. In our test on 142 metals of up to 16 atoms, by the force theorem, a k-mesh 1.5 times as fine, with the couplings faded out by 36 Å, changed the mean-field temperature by a median 1%. It changed those stiffnesses and magnon speeds that we would give as values by a median 3%, and one in ten by over 14%, and it reversed the order's stability against small turns in 9 of the metals."]}, "run_times": {"this_property": ["r²SCAN single point (12 atoms, 72 k-points, spin-polarised, light settings): 12 s on 4 vCPUs (Intel Xeon).", "r²SCAN single point with exchange couplings (12 atoms, 726 k-points, spin-polarised): 20 min on 16 vCPUs (Intel Xeon).", "UppASD, classical Heisenberg Monte Carlo temperature scan with the model's ground state and spin waves (4 spins and 2,274 couplings per cell, supercells of some thousands of spins): 7.5 min on 4 vCPUs (AMD EPYC).", "Together these used 5.9 vCPU-hours."]}}